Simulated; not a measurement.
{"formula": "C26H34Cl4NOPPd", "space_group": "P1", "property": "orbital make-up of the electronic states", "method": {"name": "r²SCAN+rVV10, with Löwdin's projections of the states", "program": "our DFT code", "known_error": "In our tests on 61 crystals, our DFT code and VASP agreed within 0.05 eV on a centre and 1 point on a share nine times in ten, but another choice of orbitals often changes a share by 10 to 60% of itself, and typically moves a centre by 0.1 eV, or by 0.3 for an early metal's d and 0.7 for a metal's p."}, "notes": ["Our DFT code projects the states on free atoms' orbitals, made orthogonal by Löwdin's method, and our own script averages over energy, so counts and shares are approximate.", "A shell's centre is the mean energy of the middle 80% of its filled states, over all its element's atoms, and its marks are the means around their 10% and 90% points. Its count includes its share of the bonds, so a formally empty shell has one too.", "Energies are from the valence-band top, and states are counted down to −12 eV. A shell may have gaps between its marks, so its centre is a mean and needn't be a level. Weight in a distant band can pull a mark far out, and the centre too.", "The shares of the highest filled and the lowest empty state are means over any states that are degenerate with them. Those within 0.3 eV can differ, since a flatter band nearby can outweigh that state.", "The rest of the states lies in shells that aren't named, such as most elements' outer s, or in no orbital, as between the atoms. Most metals' empty p shells aren't projected on, so their neighbours' counts and shares take in part of that weight.", "The remaining notes are on the crystal's structure and ground state.", "In a crystal of molecules, the gap in r²SCAN+rVV10 was typically 35 to 45% narrower than by G₀W₀ in our tests."], "caution": "Some of these results are doubtful; see the notes after them.", "structure": {"cell": {"a": 8.186, "b": 8.725, "c": 9.841, "alpha": 92.59, "beta": 101.18, "gamma": 96.25}, "sites": [["N", "1a", 0.006, -0.0046, 0.0005], ["H", "1a", 0.0033, 0.5212, 0.9801], ["H", "1a", 0.0731, 0.7926, 0.9127], ["H", "1a", 0.116, 0.4185, 0.8774], ["H", "1a", 0.1685, 0.9722, 0.7639], ["H", "1a", 0.1886, 0.4304, 0.1873], ["H", "1a", 0.1967, 0.23, 0.2075], ["H", "1a", 0.2363, 0.7295, 0.4416], ["H", "1a", 0.2878, 0.3221, 0.0777], ["H", "1a", 0.2535, 0.0637, 0.5673], ["H", "1a", 0.3042, 0.0223, 0.3425], ["H", "1a", 0.3348, 0.2547, 0.6325], ["H", "1a", 0.3504, 0.9543, 0.12], ["H", "1a", 0.4387, 0.7808, 0.5564], ["H", "1a", 0.4278, 0.0979, 0.7082], ["H", "1a", 0.4172, 0.4643, 0.8387], ["H", "1a", 0.4034, 0.6705, 0.0176], ["H", "1a", 0.4752, 0.1061, 0.0594], ["H", "1a", 0.5589, 0.934, 0.1061], ["H", "1a", 0.549, 0.8406, 0.8043], ["H", "1a", 0.6313, 0.2853, 0.8851], ["H", "1a", 0.6144, 0.7012, 0.2385], ["H", "1a", 0.6926, 0.2722, 0.6536], ["H", "1a", 0.685, 0.9903, 0.9075], ["H", "1a", 0.6696, 0.6012, 0.7122], ["H", "1a", 0.6838, 0.9664, 0.7271], ["H", "1a", 0.7894, 0.7308, 0.9392], ["H", "1a", 0.7837, 0.7354, 0.6266], ["H", "1a", 0.8347, 0.5296, 0.2806], ["H", "1a", 0.8894, 0.6062, 0.7337], ["H", "1a", 0.8945, 0.3889, 0.842], ["H", "1a", 0.96, 0.4076, 0.4573], ["H", "1a", 0.9669, 0.3245, 0.6182], ["H", "1a", 0.9588, 0.9527, 0.6679], ["H", "1a", 1.0273, 0.224, 0.4799], ["Pd", "1a", 0.9855, 0.9378, 0.1957], ["C", "1a", 0.0135, 0.1302, 0.9519], ["C", "1a", 0.0146, 0.2845, 0.0274], ["C", "1a", 0.0378, 0.9758, 0.7707], ["C", "1a", 0.1836, 0.3182, 0.1324], ["C", "1a", 0.33, 0.6946, 0.5249], ["C", "1a", 0.3688, 0.1397, 0.6096], ["C", "1a", 0.4313, 0.0804, 0.3742], ["C", "1a", 0.4852, 0.1465, 0.5092], ["C", "1a", 0.4762, 0.0159, 0.1333], ["C", "1a", 0.5074, 0.4781, 0.9361], ["C", "1a", 0.5009, 0.5947, 0.0356], ["C", "1a", 0.537, 0.0847, 0.279], ["C", "1a", 0.629, 0.3783, 0.9616], ["C", "1a", 0.618, 0.6113, 0.1598], ["C", "1a", 0.6493, 0.2192, 0.5489], ["C", "1a", 0.6742, 0.9049, 0.8205], ["C", "1a", 0.702, 0.1564, 0.3229], ["C", "1a", 0.7479, 0.3944, 0.0864], ["C", "1a", 0.7608, 0.2242, 0.4587], ["C", "1a", 0.7416, 0.5125, 0.185], ["C", "1a", 0.7869, 0.6776, 0.7234], ["C", "1a", 0.8067, 0.7938, 0.848], ["C", "1a", 0.8702, 0.2804, 0.1078], ["C", "1a", 0.9378, 0.2992, 0.5062], ["C", "1a", 0.9861, 0.8772, 0.8831], ["C", "1a", 1.0054, 0.411, 0.9244], ["P", "1a", 0.8493, 0.1383, 0.2125], ["O", "1a", 0.0225, 0.1334, 0.8187], ["Cl", "1a", 0.1399, 0.7276, 0.1777], ["Cl", "1a", 0.234, 0.6676, 0.6719], ["Cl", "1a", 0.3987, 0.5221, 0.4674], ["Cl", "1a", 0.9516, 0.8709, 0.4125]], "relaxed_in": "r²SCAN+rVV10", "starting_structure": "a measured one from the Crystallography Open Database"}, "values": {"filled_shells": {"N 2p": {"electrons_per_atom": 3.7, "centre_eV": -4.7, "lower_mark_eV": -9.4, "upper_mark_eV": -0.9}, "H 1s": {"electrons_per_atom": 0.7, "centre_eV": -5.0, "lower_mark_eV": -10.1, "upper_mark_eV": -2.5}, "Pd 4d": {"electrons_per_atom": 8.8, "centre_eV": -1.88, "lower_mark_eV": -4.6, "upper_mark_eV": -0.2}, "C 2p": {"electrons_per_atom": 2.9, "centre_eV": -4.5, "lower_mark_eV": -8.7, "upper_mark_eV": -1.2}, "P 3p": {"electrons_per_atom": 2.8, "centre_eV": -3.25, "lower_mark_eV": -7.2, "upper_mark_eV": -0.3}, "O 2p": {"electrons_per_atom": 4.3, "centre_eV": -5.19, "lower_mark_eV": -9.5, "upper_mark_eV": -1.6}, "Cl 3p": {"electrons_per_atom": 5.3, "centre_eV": -1.98, "lower_mark_eV": -5.2, "upper_mark_eV": -0.4}}, "shares_within_0.3_eV_of_the_valence_band_top_percent": {"C 2p": 34, "Pd 4d": 25, "Cl 3p": 25, "P 3p": 5, "N 2p": 4, "O 2p": 3, "H 1s": 2, "the rest": 2}, "shares_within_0.3_eV_of_the_conduction_band_bottom_percent": {"Pd 4d": 29, "Cl 3p": 19, "C 2p": 17, "P 3p": 15, "N 2p": 5, "H 1s": 1, "the rest": 14}, "shares_of_the_highest_filled_state_percent": {"C 2p": 48, "Cl 3p": 20, "Pd 4d": 17, "P 3p": 12, "H 1s": 1, "the rest": 2}, "shares_of_the_lowest_empty_state_percent": {"Pd 4d": 30, "Cl 3p": 19, "C 2p": 16, "P 3p": 13, "N 2p": 5, "H 1s": 1, "the rest": 15}}, "ground_state": {"method": "r²SCAN+rVV10", "program": "our DFT code", "energy_above_hull_meV_per_atom": 159, "magnetic_order": "none"}, "notes_on_the_results": {"notes": ["What a shell has below the lowest energy that is counted, as in the 2s bands of N, O and F, is left out, so its count can be short. That limit may run through a band here, so the marks and centres of H 1s may depend on it."]}, "run_times": {"this_property": ["Our DFT code, r²SCAN+rVV10 single point with density of states (68 atoms, 36 k-points, 294-point k-mesh for the density of states): 4.5 min on 16 vCPUs (AMD EPYC)."]}}